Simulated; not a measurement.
{"property": "formation energy and charge levels of a defect in a 2D semiconductor or insulator", "host": "monolayer GeS (puckered)", "formula": "GeS", "defect": "F on a site of S", "symbol": "F_S", "series": ["Atoms on a site of S, in monolayer GeS, with what is put in changing", "Monolayers with F on the site of an anion, with the host changing"], "method": "Plane-wave PAW DFT in our DFT code, on a free-standing monolayer that repeats only in its plane, with no symmetry and no vibrations. r²SCAN+rVV10 made 77 rough relaxations in a cell of 48 sites at one k-point, from different sites, remade bonds, random moves and net spins, and from the lowest neutral shapes among 120 relaxations in the learned potential PET-MAD and in another. r²SCAN+rVV10 relaxed the lowest few at each charge in the main cell of 100 sites at Γ, and HSE06, which has no dispersion here, relaxed the lowest few of those, and each charge's shape at the next. r²SCAN+rVV10 also tried HSE06's lowest. rev-vdW-DF2 relaxed only r²SCAN+rVV10's lowest, or failing that HSE06's. Each of these three functionals has its own lattice, which is held. Forces were brought under 0.025 eV/Å. The charges from −2 to +2 were tried. The screened hybrid is a single point on HSE06's structure. It is r²SCAN with a share of exact exchange that follows the sheet's calculated screening, from 12% at short range to 100% at long range. Spin–orbit coupling is only in the values that name it, which are single points with any moment along the normal. Each listed charge's lowest state in the main cell was tested by our DFT code's search for lower electronic states. A charged cell is corrected to a lone defect by our own form of the dielectric-slab correction (after Komsa and others, Phys. Rev. X 4, 031044), with r²SCAN+rVV10's static polarisabilities and the far atoms' potentials.", "lab_check_and_known_error": "This kind missed its lab check for levels, sites and ionisation energies, and passed it for the type of doping. The levels were measured by tunnelling in Mo and W dichalcogenides on substrates, while these sheets are free, and are themselves uncertain by 0.1 to 0.35 eV. With spin–orbit shifts added, HSE06's one-electron levels missed 21 measured depths by 0.30 eV on average (14% of the gap, against a mark of 10%), mostly by being shallower, and ordered 87% of clearly different pairs rightly. Its charge transition levels missed 12 by 0.29 eV (15%), the screened hybrid's by 0.27 (14%), and both ordered only 55% rightly. HSE06 had the measured type of doping in 24 of 26 cases, and the site, shape or spin in 10 of 14, some of them measured on thicker crystals, and two hosts' ionisation energies missed by 3% on average. Before doubtful measurements were set aside those were 25 of 29, 10 of 15 and, for three hosts, 6%. No formation energy was checked against a measurement. In r²SCAN+rVV10, and mostly in Mo and W dichalcogenides, a cell about twice as large moved formation energies and levels by 0.02 eV on average (under 1% of the mean energy or gap), though a shallow carrier's can move by 0.2. In that functional VASP repeated 49 formation energies to 0.02 eV on average (0.7% of their mean size), and 99 levels to under 0.01 eV (0.3% of the gap). In 59 cases from across this kind, a search with three times the starts found an HSE06 state that was over 0.1 eV lower (4% of a typical gap) at 10 of 195 charges, by up to 0.85 eV, though at none in a Mo or W dichalcogenide.", "definitions": "A defect counts as named while its guests stay near their sites and no other atom leaves its own by most of a bond. Other defects of the same atoms, such as swaps, weren't searched in full. Charge transition levels are thermodynamic, between the lowest shapes and spins found at each charge, and include the weakly screened energy of charging a sheet in vacuum. Of the band gaps, only the screened hybrid's and G₀W₀'s have that energy too, so a level just beyond another method's edge (a negative depth) can be inside a free sheet's gap. The screened hybrid's depths can be a few tenths of an eV too large, as its gap is mostly wider than G₀W₀'s and lacks spin–orbit coupling. A substrate or a dielectric would narrow the gap, and make donors and acceptors shallower. A carrier spreads over the cell if its mean weight on the outer half of the atoms is over 60% of that on all. A charge that is only such a carrier isn't counted, and a method that doesn't hold a charge has no value for its levels. A defect that is positive at mid-gap acts as a donor, and one that is negative as an acceptor, while a neutral one may still be a deep trap. There two charges are given where a level lies within 0.1 eV, and a neutral defect's spread carrier counts as given up. The screening length is 2π times the in-plane polarisability. One-electron levels are Kohn–Sham eigenvalues above that method's valence band, aligned by the far atoms with no charge correction. They're among the ten bands on either side of the last filled one, less those that spread over the cell. Without spin or spin–orbit coupling each holds two electrons. HSE06's solid reservoirs have r²SCAN+rVV10's cells, which are scaled to its own minimum unless they hold layers, chains or molecules. In a limit that is rich in one of the host's elements, the monolayer sets the other's, and no further compound is considered. A method in which the monolayer is unstable against its elements has no such limits. Heights count from the bent sheet, and nearest atoms are in Å from the defect's middle, with z along the normal. Moments are Hirshfeld's. A small v is a vacancy.", "notes": ["F_S(0) is counted, in r²SCAN+rVV10 and the runs that start from it, with another shape. There: One F lies 0.70 Å outwards and 0.84 Å sideways from a site of S, with 1 Ge at 1.81 Å. From it, that site's other neighbours are 2 Ge at 2.78 and 3.28 Å. Of the host's atoms, these have drawn together: Ge–Ge from 3.90 to 2.74 Å. The sheet bends by 0.3 Å across the cell.", "At the charge +2, r²SCAN+rVV10 didn't hold a further hole at the defect.", "In r²SCAN+rVV10 the level to the charge -2 lies well inside the conduction band, and isn't listed."], "host_values": {"lattice_constants_Å": {"HSE06": [3.543, 4.653], "r²SCAN+rVV10": [3.533, 4.606], "rev-vdW-DF2": [3.67, 4.376]}, "bonds_in_HSE06_Å": {"Ge–S": [2.4, 2.41]}, "band_gap_eV": {"HSE06": 2.46, "screened hybrid": 3.46, "r²SCAN+rVV10": 1.98, "rev-vdW-DF2": 1.65, "r²SCAN+rVV10 with spin–orbit coupling": 1.96, "G₀W₀ from r²SCAN, on HSE06's structure": 3.44}, "valence_band_from_the_vacuum_eV": {"HSE06": -5.59, "screened hybrid": -6.14, "r²SCAN+rVV10": -5.34, "rev-vdW-DF2": -5.16, "r²SCAN+rVV10 with spin–orbit coupling": -5.34}, "static_screening_length_in_r²SCAN+rVV10_Å": 34.8, "carriers_trapped_by_the_perfect_sheet": {"about": "In the same cells and methods, the sheet with no defect was searched for a pair of holes or of electrons that traps itself, from joined atoms and broken bonds, and in HSE06 for a single carrier, from a few distortions. A positive depth means that they are lower trapped than in the band, and a negative one that the state is metastable. No barrier to trapping was calculated, and none of this was checked against a measurement.", "states": [{"carriers": "an electron", "structure_in_HSE06": "No bond is made or broken. The sheet bends by 0.1 Å across the cell. The largest moment is 0.28 μB, on Ge.", "transition": "(0/-1)", "below_the_conduction_band_eV": {"HSE06": -0.33, "screened hybrid": 0.19}}, {"carriers": "two electrons", "structure_in_HSE06": "One S lies 0.87 Å outwards and 0.64 Å sideways from a site of S, with 2 Ge at 2.31 Å. From it, that site's other neighbours are 1 Ge at 3.06 Å. Of the host's atoms, these have drawn apart: Ge–S from 2.41 to 3.12 Å and Ge–S from 2.41 to 3.13 Å. The sheet bends by 0.4 Å across the cell.", "transition": "(0/-2)", "below_the_conduction_band_eV": {"HSE06": -0.29, "screened hybrid": 0.2, "r²SCAN+rVV10": -0.5}}, {"carriers": "a hole", "structure_in_HSE06": "No bond is made or broken. The sheet bends by 0.2 Å across the cell. The largest moment is 0.40 μB, on Ge.", "transition": "(+1/0)", "above_the_valence_band_eV": {"HSE06": -0.45, "screened hybrid": 0.01}}, {"carriers": "two holes", "structure_in_HSE06": "One S lies 0.40 Å outwards and 1.13 Å sideways from a site of S, with 3 Ge at 2.27, 2.50 and 2.58 Å. From it, that site's other neighbours are 1 Ge at 4.03 Å. The sheet bends by 0.5 Å across the cell.", "transition": "(+2/0)", "above_the_valence_band_eV": {"HSE06": -0.61, "screened hybrid": -0.24, "r²SCAN+rVV10": -0.97}}]}, "formation_energy_eV_per_formula_unit": {"HSE06": -0.44, "r²SCAN+rVV10": -0.32, "rev-vdW-DF2": -0.46}}, "formation_energy_when_neutral_eV": {"caution": "Some of these results are doubtful; see the notes after them.", "from F₂ gas and α-S": {"HSE06": -1.14, "r²SCAN+rVV10": -1.26, "rev-vdW-DF2": -1.21}, "on the two limits": "They are lower bounds, since a guest's own compounds with the host's elements may form first, which can raise them by several eV.", "Ge-rich, with F from F₂ gas": {"HSE06": -1.58, "r²SCAN+rVV10": -1.58, "rev-vdW-DF2": -1.67}, "S-rich, with F from F₂ gas": {"HSE06": -1.14, "r²SCAN+rVV10": -1.26, "rev-vdW-DF2": -1.21}, "notes_on_the_results": {"caution": ["At the charge 0, r²SCAN+rVV10 has another shape or spin than HSE06, and rev-vdW-DF2 starts from that."]}}, "charge_with_the_Fermi_level_at_mid_gap": {"HSE06": "0", "screened hybrid": "0", "r²SCAN+rVV10": "0", "rev-vdW-DF2": "+1"}, "charges_stable_within_the_gap": {"HSE06": [1, 0, -1], "screened hybrid": [1, 0, -1]}, "charge_transition_levels": [{"transition": "(+1/0)", "caution": "Some of these results are doubtful; see the notes after them.", "from_the_vacuum_eV": {"HSE06": -4.51, "screened hybrid": -4.63, "r²SCAN+rVV10": -4.56, "rev-vdW-DF2": -4.21, "r²SCAN+rVV10 with spin–orbit coupling": -4.57}, "above_the_valence_band_eV": {"HSE06": 1.09, "screened hybrid": 1.51, "r²SCAN+rVV10": 0.77, "rev-vdW-DF2": 0.94, "r²SCAN+rVV10 with spin–orbit coupling": 0.77}, "below_the_conduction_band_eV": {"HSE06": 1.37, "screened hybrid": 1.95, "r²SCAN+rVV10": 1.21, "rev-vdW-DF2": 0.71, "r²SCAN+rVV10 with spin–orbit coupling": 1.19}, "notes_on_the_results": {"caution": ["At the charge 0, r²SCAN+rVV10 has another shape or spin than HSE06, and rev-vdW-DF2 starts from that."]}}, {"transition": "(0/-1)", "caution": "Some of these results are doubtful; see the notes after them.", "from_the_vacuum_eV": {"HSE06": -4.01, "screened hybrid": -4.06, "r²SCAN+rVV10": -4.05, "rev-vdW-DF2": -4.08, "r²SCAN+rVV10 with spin–orbit coupling": -4.06}, "above_the_valence_band_eV": {"HSE06": 1.58, "screened hybrid": 2.08, "r²SCAN+rVV10": 1.28, "rev-vdW-DF2": 1.08, "r²SCAN+rVV10 with spin–orbit coupling": 1.28}, "below_the_conduction_band_eV": {"HSE06": 0.87, "screened hybrid": 1.38, "r²SCAN+rVV10": 0.7, "rev-vdW-DF2": 0.58, "r²SCAN+rVV10 with spin–orbit coupling": 0.68}, "notes_on_the_results": {"caution": ["At the charge 0, r²SCAN+rVV10 has another shape or spin than HSE06, and rev-vdW-DF2 starts from that. At the charge -1 the same atoms were 0.2 eV lower as another defect, in r²SCAN+rVV10's rough search, which isn't counted."]}}], "agreement_of_the_methods": "HSE06, r²SCAN+rVV10 and rev-vdW-DF2 agree on the sign of the formation energy from the elements, and span 0.12 eV, or 10% of the largest. HSE06, screened hybrid, r²SCAN+rVV10 and rev-vdW-DF2 disagree on its charge at mid-gap. From the vacuum, the 4 functionals' (+1/0) levels span 0.42 eV, or 17% of HSE06's gap. From the vacuum, the 4 functionals' (0/-1) levels span 0.07 eV, or 3% of HSE06's gap.", "states": [{"charge": 1, "method": "HSE06", "net_spin_μB": 0, "structure": "One F lies 0.61 Å inwards and 0.36 Å sideways from a site of S, with 2 Ge at 2.01 and 2.04 Å. From it, that site's other neighbours are 1 Ge at 3.23 Å. The sheet bends by 0.2 Å across the cell.", "Bader_charges_e": ["F -0.80"], "one_electron_levels_in_the_gap_eV": {"HSE06": ["1.98: empty, 68% on Ge, 28% on S"], "r²SCAN+rVV10 with spin–orbit coupling": ["1.46 (×2): empty"]}, "charge_correction_eV": 0.66, "nearest_atoms": ["F 0.00 0.00 0.24", "Ge 1.25 1.42 0.92", "Ge -0.27 -0.90 -1.56", "Ge -2.34 2.07 1.07", "S 1.42 2.30 -1.29", "S 1.44 -2.48 -1.13", "S 3.14 -0.04 0.78", "S -2.09 -2.25 -0.89", "S -2.10 2.29 -1.25", "Ge 1.43 -3.13 1.21", "Ge -2.07 -3.14 1.38", "S -3.89 0.26 0.97"], "next_states_found": [{"higher_by_eV": {"HSE06": 0.12}, "net_spin_μB": 0, "structure": "One Ge lies 1.31 Å inwards and 1.07 Å sideways from a site of Ge, with 1 F at 1.80 Å, 2 S at 2.29 and 2.31 Å and 1 Ge at 2.66 Å. One F lies 0.39 Å outwards and 1.24 Å sideways from a site of S, with 1 Ge at 1.80 Å. From it, that site's other neighbours are 2 Ge at 2.49 and 3.88 Å. Those two sites are 2.41 Å apart. The sheet bends by 0.4 Å across the cell."}, {"higher_by_eV": {"HSE06": 0.14}, "net_spin_μB": 0, "structure": "One Ge lies 1.27 Å inwards and 0.26 Å sideways from a site of Ge, with 1 F at 1.80 Å, 2 S at 2.31 Å and 1 Ge at 2.68 Å. One F lies 0.68 Å outwards and 1.20 Å sideways from a site of S, with 1 Ge at 1.80 Å. From it, that site's other neighbours are 2 Ge at 3.21 and 4.19 Å. Those two sites are 2.41 Å apart. The sheet bends by 0.5 Å across the cell."}]}, {"charge": 0, "method": "HSE06", "net_spin_μB": 1, "structure": "One Ge lies 0.75 Å inwards and 0.72 Å sideways from a site of Ge, with 2 S at 2.38 and 2.40 Å and 1 Ge at 2.74 Å. One F lies 0.92 Å outwards and 0.90 Å sideways from a site of S, with 1 Ge at 1.80 Å. From it, that site's other neighbours are 1 Ge at 3.64 Å. Those two sites are 2.40 Å apart. The sheet bends by 0.4 Å across the cell.", "largest_moments_μB": ["Ge 0.40", "Ge 0.36"], "Bader_charges_e": ["Ge +0.76", "F -0.79"], "one_electron_levels_in_the_gap_eV": {"HSE06": ["0.16: up, filled, 72% on Ge, 27% on S", "1.50: down, empty, 79% on Ge, 20% on S"], "r²SCAN+rVV10 with spin–orbit coupling": ["0.11: filled", "1.04: empty"]}, "nearest_atoms": ["Ge -1.18 0.60 0.52", "F 1.02 -0.16 2.07", "Ge 2.21 1.17 1.94", "S -1.59 2.01 -1.35", "Ge -0.03 -1.13 -1.28", "S -3.31 -0.49 0.64", "S 3.93 -0.44 1.34", "S 1.80 -2.48 -0.67", "S 1.88 1.70 -0.50", "Ge -5.01 1.18 1.06", "Ge 1.84 -3.48 1.53", "S -3.37 4.18 0.92", "S 0.13 4.21 1.04", "Ge -1.65 -3.46 1.16", "Ge -3.44 -1.33 -1.59", "Ge 0.35 3.43 -1.23"], "next_states_found": [{"higher_by_eV": {"HSE06": 0.07}, "net_spin_μB": 1, "structure": "One F lies 0.67 Å inwards and 0.47 Å sideways from a site of S, with 2 Ge at 1.98 and 2.04 Å. From it, that site's other neighbours are 1 Ge at 3.20 Å. The sheet bends by 0.2 Å across the cell."}]}, {"charge": -1, "method": "HSE06", "net_spin_μB": 0, "structure": "One Ge lies 0.55 Å inwards and 0.85 Å sideways from a site of Ge, with 2 S at 2.43 and 2.47 Å and 1 Ge at 2.71 Å. One F lies 1.03 Å outwards and 0.95 Å sideways from a site of S, with 1 Ge at 1.79 Å. From it, that site's other neighbours are 1 Ge at 3.76 Å. Those two sites are 2.41 Å apart. The sheet bends by 0.4 Å across the cell.", "Bader_charges_e": ["Ge +0.54", "F -0.78"], "one_electron_levels_in_the_gap_eV": {"HSE06": ["0.99: filled, 81% on Ge, 18% on S"], "r²SCAN+rVV10 with spin–orbit coupling": ["0.90 (×2): filled"]}, "charge_correction_eV": 0.69, "nearest_atoms": ["Ge -1.20 0.53 0.70", "F 1.07 -0.19 2.17", "Ge 2.21 1.18 2.00", "Ge -0.09 -0.88 -1.33", "S -3.37 -0.55 0.58", "S -1.61 2.00 -1.24", "S 3.93 -0.38 1.32", "S 1.85 1.73 -0.42", "S 1.76 -2.38 -0.68", "Ge 1.80 -3.36 1.47", "Ge -4.99 1.12 1.07", "Ge -1.66 -3.25 0.93", "S -3.39 4.25 0.95", "S 0.10 4.28 1.08"]}], "lowest_neutral_shapes_of_the_search": [{"method": "r²SCAN+rVV10, roughly, in the small cell", "above_the_lowest_eV": 0.0, "net_spin_μB": 1, "structure": "One F lies 0.63 Å inwards and 0.47 Å sideways from a site of S, with 2 Ge at 1.97 and 2.06 Å. From it, that site's other neighbours are 1 Ge at 3.16 Å."}, {"method": "r²SCAN+rVV10, roughly, in the small cell", "above_the_lowest_eV": 0.01, "net_spin_μB": 1, "structure": "One Ge lies 0.76 Å inwards and 0.69 Å sideways from a site of Ge, with 2 S at 2.38 Å and 1 Ge at 2.75 Å. One F lies 0.75 Å outwards and 0.88 Å sideways from a site of S, with 1 Ge at 1.81 Å. From it, that site's other neighbours are 1 Ge at 3.41 Å. Those two sites are 2.40 Å apart. The sheet bends by 0.2 Å across the cell."}, {"method": "r²SCAN+rVV10, roughly, in the small cell", "above_the_lowest_eV": 0.05, "net_spin_μB": 1, "structure": "One F lies 0.66 Å inwards and 0.37 Å sideways from a site of S, with 1 Ge at 1.85 Å. From it, that site's other neighbours are 2 Ge at 2.74 and 2.86 Å."}, {"method": "r²SCAN+rVV10, roughly, in the small cell", "above_the_lowest_eV": 0.2, "net_spin_μB": 1, "structure": "One Ge lies 0.77 Å inwards and 0.48 Å sideways from a site of S, with 1 F at 1.80 Å, 2 S at 2.43 and 2.52 Å and 2 Ge at 2.69 and 2.75 Å. One F lies 0.84 Å outwards and 1.20 Å sideways from a site of S, with 1 Ge at 1.80 Å. A site of Ge is empty, and around it S–S is 3.29 Å, against 3.53 Å in the perfect sheet. Those two sites are 2.40 Å apart. The sheet bends by 0.3 Å across the cell."}], "run_times": ["r²SCAN+rVV10 single point in our DFT code (48 atoms): 17 s on 4 vCPUs (AMD EPYC).", "r²SCAN+rVV10 rough relaxations of the search, up to eight in turn, in our DFT code, 16 runs (48 atoms): 108 to 6,943 s each on 4 vCPUs (AMD EPYC, Intel Xeon).", "relaxations with a learned potential, and not DFT (48 atoms): 10 s on one shared H100.", "relaxations with the learned potential PET-MAD, and not DFT (48 atoms): 117 s on 16 vCPUs (AMD EPYC).", "r²SCAN+rVV10 single point in our DFT code, 5 runs (100 atoms): 40 to 274 s each on 16 vCPUs (AMD EPYC, AMD EPYC 9755, Intel Xeon).", "r²SCAN+rVV10 relaxation in our DFT code, 14 runs (100 atoms): 84 to 494 s each on 16 vCPUs (AMD EPYC, AMD EPYC 9755, Intel Xeon).", "HSE06 single point in our DFT code (100 atoms): 12 s on one H200.", "HSE06 relaxation in our DFT code, 10 runs (100 atoms): 15 to 29 s each on one H100.", "HSE06 search for a lower electronic state in our DFT code, 4 runs (100 atoms): 34 to 42 s each on one H100.", "r²SCAN+rVV10 search for a lower electronic state in our DFT code, 4 runs (100 atoms): 210 to 340 s each on 16 vCPUs (AMD EPYC 9755).", "screened hybrid single point in our DFT code (100 atoms): 31 s on one H200.", "screened hybrid single point with a search for a lower electronic state in our DFT code, 3 runs (100 atoms): 49 to 105 s each on one H100.", "rev-vdW-DF2 single point in our DFT code (100 atoms): 22 s on 16 vCPUs (AMD EPYC).", "rev-vdW-DF2 relaxation with a search for a lower electronic state in our DFT code, 3 runs (100 atoms): 152 to 380 s each on 16 vCPUs (AMD EPYC 9755).", "r²SCAN+rVV10 spin–orbit single point in our DFT code (100 atoms): 10 s on one H200.", "r²SCAN+rVV10 spin–orbit single point with a search for a lower electronic state in our DFT code, 3 runs (100 atoms): 13 to 29 s each on one H100."]}